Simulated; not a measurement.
{"film": "Mo3Si", "face": "Mo₃Si(110)", "precursor": "MoCl5", "co_reactants": ["SiH4"], "about": "A calculated cycle of thermal atomic layer deposition (ALD), in growth on one face of the film itself, so it says nothing of nucleation on another material. Its values are calculated, and use a measurement only where they say so. The precursor and the process may never have been tried, and volatility wasn't calculated. * marks an adsorbed species, (g) a gas and (s) a solid. Formulas show which atoms are joined, and no multiple bonds.", "caveat": "In rev-vdW-DF2's tests of this slab with Cl, CO and an adatom, a finer k-mesh than the energies' moved an energy of adsorption by up to 0.008 eV (0.5%), a wider cell (where the site was the same) by 0.005 eV (0.3%), and more held layers by 0.05 eV (3.1%), where the percentages are of those energies' mean size.", "series": ["Thermal ALD on Mo₃Si(110) with SiH4, in which the metal's precursor changes", "Thermal ALD on Mo₃Si(110) from MoCl5, in which the co-reactant changes", "Thermal ALD from MoCl5 and SiH4, in which the film or its face changes"], "conditions": "MoCl5 at 10 Pa for 2 s, then SiH4 at 100 Pa for 10 s, each followed by 5 s in vacuum.", "method": {"slab": "The slab was cut from the crystal at rev-vdW-DF2's lattice (a = 4.891 Å), and is 6.7 Å thick, with its lowest 44% of atoms held and Si outermost. In rev-vdW-DF2 it had the lowest surface energy of 15 endings of 5 low-index faces that aren't polar, each in its smallest cell, at chemical potentials midway between those of the film's equilibria with its two neighbouring solids.", "dft": "Plane-wave PAW DFT in our DFT code. Each adsorbed fragment and each step was calculated alone on a slab about 11 to 14 Å wide. Learned potentials proposed poses and paths, and rev-vdW-DF2 gave the structures and the adsorbates' harmonic vibrations. r²SCAN+rVV10, optB88-vdW and RPBE are single points on those. optB88-vdW is close kin to rev-vdW-DF2, so their agreement shows little. RPBE has no dispersion, and can leave a molecule unbound on those structures, which acts as a false barrier to its landing, so its kinetics means little for bulky precursors.", "network": "The steps were listed by rule: the loss of each ligand, the scissions of small fragments, chosen transfers of H and of ligands, and the ways to volatile products. A step outside that list may be faster. A metal complex or silane that any of our cycles doses is taken only in the pose in which it lands, even where a step makes it on the face. Some have a form that is lower by 0.2 to about 2 eV, so such a step can be far too slow.", "rates": "Harmonic transition-state theory, on the adsorbates' own modes less a saddle's lowest, with those under 50 cm⁻¹ raised to that, and ideal gases with their full entropy. There's no tunnelling, and equivalent paths count once. Diffusion and a molecule's landing in its adsorbed state are assumed to have no barrier. An atom joins or leaves a solid, with no barrier, as a bare adatom. On a flat face a lone one usually lies well above the solid, so the last ligand may leave more easily at a real step or island. A metal atom can also do so with one of the face's O, as at a kink, and in a further run with one halogen. Either can give etching, which may or may not be real. Where DFT's layers of a compound film's own elements, or of Al or Zn, gather into islands, atoms also pass straight between those and the solids, which can speed etching as well as growth, though a step's values are a lone adatom's. Other atoms first have to leave theirs.", "simulation": "Our own mean-field rate equations, with 15 sites a nm² and nothing fitted to measurements, ran from the clean face for up to 100 cycles. Residues can go on building up for thousands, so even a growth that isn't marked as still changing may later fall, or stop. By-products never return, one with a metal, Si or B but no C or H leaves no faster than its vapour pressure in that functional allows (where it isn't also a reactant, and the calculated solids and 100 Pa of O2 can make it up; RPBE's is often many powers of ten above the others', and can give false etching), and the face keeps its structure. In a cycle, residues stay on top and block the face, and a solid that their chemical potentials favour is only noted. The precursor was also run by itself, on the steps that all its cycles on this face share, and once more with its metal's carbides, nitrides, oxides and phosphides free to grow and one atomic layer of the film within reach. Any carbon of its own can also become graphite, with no barrier, in a third such run, and in no other. In those three its own O, and its N except on a nitride, are crowded as its other fragments are. No other solid has a surface of its own, so the model can miss the growth of an oxide that ends a real window. The cycles ended sooner only where they repeated exactly, or were very slow to integrate. Any others are marked as still changing if their deposit varied by over 5% plus 0.005 atoms a nm² in the last 30, unless they swing. A swing's mean can depend on the time steps. The metal and each calculated compound of the film's two elements can grow, with no barrier to nucleation or to mixing, though a bare metal atom reaches a compound only through its pure solid, and one atomic layer of the earlier film can react in each cycle, or in the whole of a reactant's run by itself. Many windows rest on that depth. Si or B that nothing takes up stays adsorbed, so its dose limits itself by assumption. Bare foreign adatoms that are under 1e-20 a site name no solid, unless the face also holds islands of them, or bare carbon chains.", "crowding": "A fragment's binding weakens as in DFT's layers of it, or of one with the same two or more atoms other than H, and steeply beyond the densest, which a small cell can make too sharp for a large ligand. Any other, and NH3, is raised by the layer's spreading pressure times its van der Waals footprint, and if it's volatile by at most its binding. Any attraction in DFT's layers is left out, unless single atoms gather into islands. A gas with a calculated vapour pressure counts as volatile above 1e-4 Pa, a sharp switch that can itself start or stop the growth. Only this cycle's own layers lend their curves, so another cycle on this face may crowd the same fragment differently. A molecule that may lie on top of the layer takes almost no room, so one that evaporates slowly can pile up past a layer. A metal complex's saddle is raised as its reactants are, and any other by the mean of its two sides. There are no hydrogen bonds between unlike species, so NH3 and H2O are hindered too much. In 5678 of our rev-vdW-DF2 calculations of a fragment or a saddle in a layer of another, made after this rule was chosen, the mean rise was 0.52 eV, and 0.80 eV by this rule, whose mean error was 0.50 eV (77% of the rises' mean size). 40% of those layers were of O, CO, Cl or F, and 75% on pure metals. A full layer can jam, since a step's products need their whole size in it, which can give a false lack of growth. Growth can be very sensitive to those sizes: making one residue 7% smaller cut one cycle's a hundredfold, and giving fragments that differ only in H their own sizes, in place of one, moved some onsets by over 200 K, in several functionals alike. The model also assumes that H crowds only H, that bare metal atoms crowd only each other, that a co-reactant's own O, N, halogen, Si, B, Al or Zn species crowd only each other (but for O beside a halide or oxide precursor), and that all the rest crowd each other. In DFT's layers those groups do crowd each other. The assumption stands in for a real layer's defects and for reactions on top of it, so the groups' amounts can add up to more than a real face holds. One further run has a single group."}, "checks_against_measurements": ["This model missed our pass mark against published processes (70% of each outcome right, and temperatures within 50 K, better than guessing their median and 75% in order). So did an earlier version, whose cases guided its changes. It ran at its own doses, on flat faces, and is fitted to no case, but wasn't built blind to any. Growth counted, self-limited or not, at any temperature that the paper tried, unless one foreign solid stayed favoured. The figures are rev-vdW-DF2's. Its new cases are too few for a pass. Of 6 processes that grew the metal, it grew it in 3, but all of those are just old cases with one more dose. In 6 that grew an oxide or a nitride, it grew no metal, but nothing else either. For 7 precursors, its temperatures of decomposition were a mean 219 K from the published ones (42% of the absolute temperature; +162 K with its sign), or 120 K (23%; +40 K) if their carbon can become graphite, against 85 K for guessing their median. Many of the published ones are only upper bounds, and one is disputed. On the old cases, which are no test of the changes, it grew the metal in 19 of the 24 that did (RPBE in 4, and rev-vdW-DF2 in 2 if every adsorbate crowds every other), and wrongly in 3 of the 11 that didn't. It was off by 78 K (16%; +58 K) in 18 lowest reported temperatures of growth, against 47 K for guessing, and by 267 K (50%; +255 K) in 8 of decomposition, or 126 K (24%; +37 K) with graphite, against 86 K. Temperatures outside 50 to 650 °C count as those ends, and without graphite 9 of the 15 precursors didn't decompose below 650 °C. Most of the processes that grew the metal burn the ligands of Ru, Rh or Ir, and none confirms the model's growth from a chloride, or of a silicide or an aluminide.", "Against the tabulated enthalpies of 26 whole reactions of 12 precursors (halides, carbonyls and RuO₄), for each molecule of precursor, the mean absolute error was 1.57 eV (47% of the mean size) in rev-vdW-DF2, 1.59 (47%) in r²SCAN+rVV10, 1.94 (57%) in optB88-vdW and 1.76 (52%) in RPBE. Every one was too far uphill in every method, so the methods' spread doesn't show this error. VASP repeated three of them in all but RPBE, and was a further 0.05 to 0.36 eV uphill (2% to 13% of the error). In rev-vdW-DF2, 93 differences between them of over 0.3 eV (5.1 on average) were 15% off, and 95% had the right sign. So rev-vdW-DF2 missed our pass mark (0.5 eV and 15%). For 3 that burn two precursors' ligands, the mean absolute error was 5.53 eV (8.9% of the mean size) in rev-vdW-DF2, 4.46 (7.1%) in r²SCAN+rVV10, 5.67 (9.1%) in optB88-vdW and 4.88 (7.8%) in RPBE. So rev-vdW-DF2 missed our pass mark (the same).", "Against 15 barriers of small molecules on Ru, Rh, Ir and NiAl, derived from measurements (three are those of functionals that match molecular beams, one of them RPBE), the mean absolute error was 0.41 eV (46% of the mean size) in rev-vdW-DF2, 0.50 (55%) in r²SCAN+rVV10, 0.35 (39%) in optB88-vdW and 0.16 (18%) in RPBE. On average rev-vdW-DF2 put the 7 from the gas 0.56 eV (77%) too low, the 5 splittings on the surface 0.29 eV (31%) too low and the 3 recombinations 0.28 eV (22%) too high. In rev-vdW-DF2, 29 differences between them of over 0.2 eV (0.87 on average) were 58% off, and 86% had the right sign. So rev-vdW-DF2 missed our pass mark (0.2 eV and 25%, with differences under 50% off and 85% right in sign). RPBE met it. Trends between faces are barely tested. No measured case had a halogen, a precursor or a large ligand, or was on Mo or a silicide.", "Against 9 binding energies of H, O and small molecules on Ru, Rh and Ir, derived from measurements, the mean absolute error was 0.33 eV (29% of the mean size) in rev-vdW-DF2, 0.49 (43%) in r²SCAN+rVV10, 0.33 (29%) in optB88-vdW and 0.29 (25%) in RPBE. In rev-vdW-DF2, all of them were too strong. RPBE's error is mostly that of NH₃ and two alkanes, which it binds too weakly or not at all. In rev-vdW-DF2, 7 differences between them of over 0.2 eV (0.61 on average) were 25% off, and 100% had the right sign. So rev-vdW-DF2 missed our pass mark (0.2 eV and 25%, with differences under 50% off and 85% right in sign). Trends between faces are barely tested. No measured case had a halogen, a precursor or a large ligand, or was on Mo or a compound."], "this_network": {"fragments": 26, "steps": {"with a saddle": 31, "with no saddle on their lowest proposed path": 1, "with an estimated top": 1, "dropped, since a fragment of theirs falls apart by itself": 1, "left out for want of a value": 1}, "layers": 7, "left_out": ["MoCl5* + H* → MoCl4* + HCl*"]}, "how_steps_are_given": "Each functional's list is the reaction energy and the barrier (electronic, in eV), and log10 of the rate constant per second at 200, 300 and 400 °C. All are for the bare face, and count from reactants that lie apart, so crowding changes them. A rate is the constant times each reactant's coverage, and a landing's is for one site at its dose's pressure. The bonds and the prefactor are rev-vdW-DF2's, and the prefactor goes with the electronic barrier at 300 °C. The lists of fastest steps rank only scissions, chosen transfers and desorption, and not additions or most other reverse steps, which may be faster.", "cycle": {"simulation": "rev-vdW-DF2's at 300 °C", "outcome": "self-limited growth, off the film's composition; a dose converts or removes nearly all of the main solid within reach, so the amounts may depend on that assumed depth", "its last cycle's balance for each Mo atom, to two figures, without traces but with side reactions, which an endless supply of gas can make huge": "45 MoCl5(g) + 15 SiH4(g) → MoSi2(s) + 44 MoCl4(g) + 6.6 SiCl4(g) + 6 SiCl2(g) + 0.23 SiH3Cl(g) + 5 Cl2(g) + 29 H2(g) + 0.061 HCl(g)", "doubt": "For its gases to leave at 300 °C, the model's crowding has to weaken their binding: Cl2's by at least 1.9 eV. On a real face they may stay, or react in another way.", "route": "One closed route along that cycle's net flows, for one unit of MoSi2. Others run beside it, so its net reaction needn't be the balance.", "net": {"reaction": "MoCl5(g) + 13/4 SiH4(g) → MoSi2(s) + 5/4 SiCl4(g) + 13/2 H2(g)", "electronic energy, and free energy at 200, 300 and 400 °C with each gas at 1 bar, in eV": {"rev-vdW-DF2": [-5.09, -6.74, -7.05, -7.36], "r²SCAN+rVV10": [-5.22, -6.87, -7.18, -7.5], "optB88-vdW": [-4.42, -6.08, -6.38, -6.7], "RPBE": [-4.35, -6.0, -6.3, -6.62]}, "agreement": "The functionals agree on the sign at 300 °C, where they differ by up to 0.88 eV, or 13% of its mean size.", "by_other_methods": {"about": "Enthalpy at 298 K, partly from measurement. The gases and the solid's free atoms are in each method, in Gaussians, with rev-vdW-DF2's vibrations. The atoms condense by their elements' measured enthalpies of sublimation (CRC Handbook, 2000), and a compound forms from its elements in rev-vdW-DF2. It has no spin–orbit coupling, whose lowering of a heavy atom would put deposition further downhill. No rate or simulation uses it. Against the tabulated enthalpies of 12 reductions of gaseous halides and oxides by H₂, the mean absolute error was 0.46 eV (20% of the mean size) in ωB97M-V, 0.55 (23%) in ωB97M(2) and 0.35 (15%) in CCSD(T). So ωB97M-V missed our pass mark (0.5 eV and 15%). On the 26 reactions by which the slabs' methods were checked, the mean absolute error was 0.72 eV (21% of the mean size) in ωB97M-V, 0.85 (25%) in ωB97M(2) and 0.32 (9.4%) in CCSD(T). On the 3 that burn ligands, the mean absolute error was 1.68 eV (2.7% of the mean size) in ωB97M-V, 1.68 (2.7%) in ωB97M(2) and 0.32 (2.1%) in CCSD(T) (on the 1 that gave a value). No scored case had Rh or Ir.", "enthalpy_at_25_°C_eV": {"CCSD(T)": -6.93, "ωB97M-V": -6.85, "ωB97M(2)": -6.37}}}, "doses": [{"dose": "MoCl5", "sum": "MoCl5(g) + 5/4 Si* → Mo(s) + 5/4 SiCl4(g)", "steps": [{"step": "MoCl5(g) → MoCl5*", "rev-vdW-DF2": [-3.71, 0.0, 3.7, 3.6, 3.6], "r²SCAN+rVV10": [-3.9, 0.0, 3.7, 3.6, 3.6], "optB88-vdW": [-3.64, 0.0, 3.7, 3.6, 3.6], "RPBE": [-2.01, 0.0, 3.7, 3.6, 3.6]}, {"step": "MoCl5* → MoCl4* + Cl*", "rev-vdW-DF2": [-0.43, 0.19, 10.9, 11.2, 11.5], "r²SCAN+rVV10": [-0.22, 0.35, 9.1, 9.7, 10.2], "optB88-vdW": [-0.45, 0.14, 11.3, 11.6, 11.8], "RPBE": [-0.31, 0.27, 10.0, 10.5, 10.8], "bonds_at_the_saddle": "Mo–Cl 3.37 Å", "log10_prefactor": 12.8}, {"step": "MoCl4* → MoCl3* + Cl*, with no saddle by assumption", "note": "Many starts of MoCl4* fell apart as they relaxed on the learned potential PET-MAD, so the simulation lets it split and rejoin with no saddle, beside any path that has one. DFT didn't test that.", "reaction_energy_eV": {"rev-vdW-DF2": -0.46, "r²SCAN+rVV10": -0.47, "optB88-vdW": -0.4, "RPBE": -0.43}}, {"step": "MoCl3* → MoCl2* + Cl*", "note": "Its lowest proposed path had no saddle. Any further barrier is the height of a pose on that path over the lowest one.", "rev-vdW-DF2": [0.0, 0.2, 11.2, 11.7, 12.0], "r²SCAN+rVV10": [-0.02, 0.22, 11.0, 11.5, 11.9], "optB88-vdW": [0.01, 0.2, 11.2, 11.7, 12.0], "RPBE": [-0.05, 0.2, 11.2, 11.6, 12.0], "log10_prefactor": 13.4}, {"step": "MoCl2* → MoCl* + Cl*", "rev-vdW-DF2": [0.21, 0.35, 9.5, 10.2, 10.6], "r²SCAN+rVV10": [0.24, 0.43, 8.7, 9.4, 10.0], "optB88-vdW": [0.21, 0.33, 9.7, 10.3, 10.8], "RPBE": [-0.05, 0.15, 11.7, 11.9, 12.1], "bonds_at_the_saddle": "Mo–Cl 4.00 Å", "log10_prefactor": 13.2}, {"step": "MoCl* → Mo* + Cl*", "rev-vdW-DF2": [0.91, 0.98, 1.8, 3.6, 4.9], "r²SCAN+rVV10": [1.0, 1.1, 0.5, 2.6, 4.0], "optB88-vdW": [0.93, 0.98, 1.8, 3.6, 4.9], "RPBE": [1.07, 1.15, 0.0, 2.1, 3.6], "bonds_at_the_saddle": "Mo–Cl 4.04 Å", "log10_prefactor": 12.3}, {"step": "Cl* + Si* → SiCl*", "times": "5/4", "rev-vdW-DF2": [0.14, 0.37, 8.5, 9.2, 9.6], "r²SCAN+rVV10": [0.07, 0.43, 7.8, 8.7, 9.2], "optB88-vdW": [0.07, 0.35, 8.7, 9.4, 9.8], "RPBE": [-0.12, 0.26, 9.6, 10.1, 10.5], "bonds_at_the_saddle": "Si–Cl 2.30 Å", "log10_prefactor": 12.5}, {"step": "SiCl* + Cl* → SiCl2*", "times": "5/4", "rev-vdW-DF2": [-0.01, 0.41, 8.0, 8.8, 9.3], "r²SCAN+rVV10": [0.02, 0.48, 7.3, 8.2, 8.8], "optB88-vdW": [-0.05, 0.39, 8.2, 9.0, 9.5], "RPBE": [0.03, 0.33, 8.8, 9.5, 9.9], "bonds_at_the_saddle": "Cl–Si 2.25 Å", "log10_prefactor": 12.4}, {"step": "SiCl2* + Cl* → SiCl3*", "times": "5/4", "rev-vdW-DF2": [-0.09, 0.25, 10.3, 10.8, 11.1], "r²SCAN+rVV10": [-0.09, 0.33, 9.4, 10.0, 10.5], "optB88-vdW": [-0.14, 0.22, 10.6, 11.0, 11.3], "RPBE": [-0.15, 0.29, 9.8, 10.4, 10.8], "bonds_at_the_saddle": "Si–Cl 3.01 Å", "log10_prefactor": 12.9}, {"step": "SiCl3* + Cl* → SiCl4*", "times": "5/4", "note": "Its top is the highest of several saddles.", "rev-vdW-DF2": [1.21, 1.47, -3.3, -0.5, 1.4], "r²SCAN+rVV10": [1.04, 1.39, -2.5, 0.1, 2.0], "optB88-vdW": [1.14, 1.47, -3.3, -0.5, 1.4], "RPBE": [0.78, 1.41, -2.6, 0.0, 1.9], "bonds_at_the_saddle": "Si–Cl 2.14 Å", "log10_prefactor": 12.4}, {"step": "SiCl4* → SiCl4(g)", "times": "5/4", "rev-vdW-DF2": [0.43, 0.43, 11.7, 12.3, 12.7], "r²SCAN+rVV10": [0.47, 0.47, 11.3, 11.9, 12.4], "optB88-vdW": [0.54, 0.54, 10.6, 11.3, 11.9], "RPBE": [-0.3, 0.0, 13.0, 13.1, 13.1], "log10_prefactor": 16.1}, {"step": "Mo* → Mo(s)", "reaction_energy_eV": {"rev-vdW-DF2": -1.19, "r²SCAN+rVV10": -1.27, "optB88-vdW": -1.19, "RPBE": -1.09}}]}, {"dose": "SiH4", "sum": "Mo(s) + 13/4 SiH4(g) → MoSi2(s) + 13/2 H2(g) + 5/4 Si*", "steps": [{"step": "SiH4(g) → SiH4*", "times": "13/4", "rev-vdW-DF2": [-1.39, 0.0, 5.2, 5.1, 5.1], "r²SCAN+rVV10": [-1.52, 0.0, 5.2, 5.1, 5.1], "optB88-vdW": [-1.25, 0.0, 5.2, 5.1, 5.1], "RPBE": [-0.84, 0.0, 5.2, 5.1, 5.1]}, {"step": "SiH4* → SiH3* + H*", "times": "13/4", "rev-vdW-DF2": [0.13, 0.2, 11.7, 12.0, 12.2], "r²SCAN+rVV10": [0.06, 0.23, 11.3, 11.7, 12.0], "optB88-vdW": [0.25, 0.25, 10.9, 11.4, 11.7], "RPBE": [0.23, 0.23, 11.1, 11.5, 11.9], "bonds_at_the_saddle": "Si–H 2.41 Å", "log10_prefactor": 13.8}, {"step": "SiH3* → SiH2* + H*", "times": "13/4", "rev-vdW-DF2": [0.09, 0.1, 11.9, 12.1, 12.3], "r²SCAN+rVV10": [0.13, 0.13, 11.4, 11.7, 12.0], "optB88-vdW": [0.1, 0.1, 11.8, 12.0, 12.2], "RPBE": [0.14, 0.14, 11.3, 11.6, 11.9], "bonds_at_the_saddle": "Si–H 2.32 Å", "log10_prefactor": 13.0}, {"step": "SiH2* → SiH* + H*", "times": "13/4", "rev-vdW-DF2": [0.23, 0.23, 10.7, 11.2, 11.5], "r²SCAN+rVV10": [0.19, 0.19, 11.1, 11.5, 11.8], "optB88-vdW": [0.29, 0.29, 10.1, 10.6, 11.1], "RPBE": [0.28, 0.28, 10.1, 10.7, 11.1], "bonds_at_the_saddle": "Si–H 2.43 Å", "log10_prefactor": 13.2}, {"step": "SiH* → Si* + H*", "times": "13/4", "rev-vdW-DF2": [0.02, 0.29, 10.3, 10.8, 11.1], "r²SCAN+rVV10": [0.04, 0.39, 9.2, 9.9, 10.3], "optB88-vdW": [0.14, 0.35, 9.6, 10.2, 10.6], "RPBE": [0.16, 0.37, 9.5, 10.1, 10.5], "bonds_at_the_saddle": "Si–H 1.86 Å", "log10_prefactor": 13.3}, {"step": "3 Mo(s) + Si* → Mo3Si(s)", "times": "1/3", "reaction_energy_eV": {"rev-vdW-DF2": -0.87, "r²SCAN+rVV10": -1.03, "optB88-vdW": -0.8, "RPBE": -0.95}}, {"step": "5/4 Mo3Si(s) + Si* → 3/4 Mo5Si3(s)", "times": "4/15", "reaction_energy_eV": {"rev-vdW-DF2": -0.36, "r²SCAN+rVV10": -0.43, "optB88-vdW": -0.37, "RPBE": -0.46}}, {"step": "1/7 Mo5Si3(s) + Si* → 5/7 MoSi2(s)", "times": "7/5", "reaction_energy_eV": {"rev-vdW-DF2": -0.2, "r²SCAN+rVV10": -0.25, "optB88-vdW": -0.17, "RPBE": -0.26}}, {"step": "2 H* → H2*", "times": "13/2", "rev-vdW-DF2": [-0.2, 0.04, 13.0, 13.1, 13.1], "r²SCAN+rVV10": [-0.16, 0.1, 13.0, 13.1, 13.1], "optB88-vdW": [-0.27, 0.0, 13.0, 13.1, 13.1], "RPBE": [-0.3, 0.0, 13.0, 13.1, 13.1], "bonds_at_the_saddle": "H–H 1.39 Å", "log10_prefactor": 13.4}, {"step": "H2* → H2(g)", "times": "13/2", "rev-vdW-DF2": [0.38, 0.38, 11.6, 12.2, 12.5], "r²SCAN+rVV10": [0.45, 0.45, 10.9, 11.5, 12.0], "optB88-vdW": [0.32, 0.32, 12.2, 12.6, 12.9], "RPBE": [0.16, 0.16, 13.0, 13.1, 13.1], "log10_prefactor": 15.5}]}]}, "competing_reactions": {"fastest_steps_of_each_reactant_and_ligand": {"MoCl5*": [{"step": "MoCl5* → MoCl4* + Cl*", "values": "as above"}, {"step": "MoCl5* + Si* → MoCl4* + SiCl*", "rev-vdW-DF2": [-0.29, 0.68, 5.8, 7.0, 7.9], "r²SCAN+rVV10": [-0.14, 0.79, 4.5, 6.0, 7.0], "optB88-vdW": [-0.38, 0.66, 6.0, 7.2, 8.1], "RPBE": [-0.43, 0.66, 5.9, 7.2, 8.0], "bonds_at_the_saddle": "Mo–Cl 3.26 Å, Cl–Si 2.29 Å", "log10_prefactor": 13.0}, {"step": "MoCl5* + SiH3* → MoCl4* + SiH3Cl*", "rev-vdW-DF2": [-0.51, 0.88, 2.7, 4.5, 5.7], "r²SCAN+rVV10": [-0.3, 1.22, -0.9, 1.5, 3.1], "optB88-vdW": [-0.58, 0.82, 3.3, 5.0, 6.1], "RPBE": [-0.54, 1.21, -0.7, 1.6, 3.2], "bonds_at_the_saddle": "Mo–Cl 3.16 Å, Cl–Si 2.60 Å", "log10_prefactor": 12.2}, {"step": "MoCl5* → MoCl5(g)", "rev-vdW-DF2": [3.71, 3.71, -20.2, -13.5, -8.8], "r²SCAN+rVV10": [3.9, 3.9, -22.2, -15.1, -10.2], "optB88-vdW": [3.64, 3.64, -19.4, -12.8, -8.3], "RPBE": [2.01, 2.01, -2.1, 1.5, 3.9], "log10_prefactor": 19.2}], "SiH4*": [{"step": "SiH4* → SiH3* + H*", "values": "as above"}, {"step": "SiH4* → SiH4(g)", "rev-vdW-DF2": [1.39, 1.39, 2.0, 4.5, 6.2], "r²SCAN+rVV10": [1.52, 1.52, 0.7, 3.4, 5.3], "optB88-vdW": [1.25, 1.25, 3.5, 5.7, 7.3], "RPBE": [0.84, 0.84, 8.0, 9.4, 10.4], "log10_prefactor": 16.8}, {"step": "SiH4* + Cl* → SiH3* + HCl*", "rev-vdW-DF2": [1.0, 1.37, -0.2, 2.2, 3.9], "r²SCAN+rVV10": [0.96, 1.44, -1.0, 1.6, 3.4], "optB88-vdW": [1.08, 1.36, -0.1, 2.3, 4.0], "RPBE": [0.95, 1.38, -0.3, 2.1, 3.9], "bonds_at_the_saddle": "Si–H 2.09 Å, H–Cl 1.51 Å", "log10_prefactor": 14.3}]}, "the_precursor_alone": {"about": "One dose and purge of the precursor on the clean face at 400 °C, in rev-vdW-DF2's simulation.", "gases_given_off_less_taken_up_per_nm2": {"MoCl4(g)": 380, "MoCl5(g)": -370, "Cl2(g)": 160, "SiCl4(g)": 3.8, "Cl(g)": 0.0071}, "left_on_each_nm2": {"Cl*": 5.5, "MoCl3*": 0.61, "MoCl2*": 0.17}, "doubt": "For its gases to leave at 400 °C, the model's crowding has to weaken their binding: Cl2's by at least 1.6 eV. On a real face they may stay, or react in another way.", "one_of_its_routes": "MoCl5(g) → MoCl4(g) + 1/2 Cl2(g)", "steps": [{"step": "MoCl5(g) → MoCl5*", "values": "as above"}, {"step": "MoCl5* → MoCl4* + Cl*", "values": "as above"}, {"step": "MoCl4* → MoCl4(g)", "rev-vdW-DF2": [3.28, 3.28, -15.5, -9.6, -5.4], "r²SCAN+rVV10": [2.98, 2.98, -12.2, -6.9, -3.2], "optB88-vdW": [3.21, 3.21, -14.7, -9.0, -4.9], "RPBE": [1.45, 1.45, 4.1, 6.5, 8.3], "log10_prefactor": 19.3}, {"step": "2 Cl* → Cl2(g)", "times": "1/2", "note": "No minimum was found for Cl2*, whose pieces stand for it.", "rev-vdW-DF2": [3.86, 3.86, -25.1, -18.1, -13.2], "r²SCAN+rVV10": [4.08, 4.08, -27.5, -20.1, -14.9], "optB88-vdW": [3.89, 3.89, -25.5, -18.4, -13.5], "RPBE": [3.16, 3.16, -17.6, -11.9, -7.9], "log10_prefactor": 15.8}]}, "by_thermodynamics": {"about": "Each reactant's most favourable overall reaction by itself or with the film, whatever its rate, among the calculated solids and this network's gases, by rev-vdW-DF2's free energy at 300 °C.", "MoCl5": {"reaction": "3/10 Mo3Si(s) + MoCl5(g) → 19/10 MoCl2(s) + 3/10 SiCl4(g)", "electronic energy, and free energy at 200, 300 and 400 °C with each gas at 1 bar, in eV": {"rev-vdW-DF2": [-2.72, -1.8, -1.62, -1.44], "r²SCAN+rVV10": [-2.94, -2.02, -1.84, -1.66], "optB88-vdW": [-2.92, -2.0, -1.82, -1.64], "RPBE": [-1.66, -0.74, -0.56, -0.38]}, "agreement": "The functionals agree on the sign at 300 °C, where they differ by up to 1.28 eV, or 88% of its mean size."}, "SiH4": {"reaction": "5/4 Mo3Si(s) + SiH4(g) → 3/4 Mo5Si3(s) + 2 H2(g)", "electronic energy, and free energy at 200, 300 and 400 °C with each gas at 1 bar, in eV": {"rev-vdW-DF2": [-0.94, -1.47, -1.57, -1.67], "r²SCAN+rVV10": [-0.94, -1.47, -1.57, -1.67], "optB88-vdW": [-0.76, -1.29, -1.38, -1.49], "RPBE": [-0.76, -1.28, -1.38, -1.49]}, "agreement": "The functionals agree on the sign at 300 °C, where they differ by up to 0.19 eV, or 13% of its mean size."}}, "decomposition_in_the_gas": {"method": "Single points in Gaussian bases in our DFT code, on PBE0-D3(BJ) structures, for the single steps that a search with the learned potential OrbMol-v2 found likeliest. Saddles have transition-state theory's rates, and bonds that break without one a ceiling, from rejoining at every collision. The rates are for 10 Pa of the vapour in 100 Pa of N2, and are forward ones alone, so less is lost where the products rejoin. Surfaces, chains and routes of several steps aren't counted, and can be far faster. Against 5 measured rates of silanes' and aluminium alkyls' eliminations at high pressure, the rates were off by a mean factor of 18.1 in ωB97M-V, 19.8 in PBE0-D3(BJ) and 86.0 in r²SCAN-D4. As free-energy barriers, in ωB97M-V, 8 differences between them of over 0.2 eV (0.68 on average) were 29% off, and 100% had the right sign. So ωB97M-V missed our pass mark (tenfold, with differences under 50% off and 85% right in sign). No transition metal's rate was checked, nor the slowing at low pressure. These rates aren't in the simulation.", "MoCl5": {"fastest_at_400_°C": "MoCl5 → MoCl4 + Cl", "log10 of a ceiling on the calculated channels' forward rate per second at 200, 300 and 400 °C": {"ωB97M-V": [-2.2, 0.4, 2.0], "PBE0-D3(BJ)": [-3.7, -0.8, 1.1], "r²SCAN-D4": [-5.9, -2.4, -0.1], "ωB97M(2)": [-4.0, -1.0, 0.9], "CCSD(T)": [-3.0, -0.3, 1.5]}}, "SiH4": {"fastest_at_400_°C": "SiH4 → SiH2 + H2", "doubts": ["This molecule is one of the check's. At 837 °C and high pressure, ωB97M-V's rate for single molecules is 7.4 times too slow."], "log10 of the calculated channels' forward rate per second at 200, 300 and 400 °C": {"ωB97M-V": [-13.9, -9.4, -6.3], "PBE0-D3(BJ)": [-14.8, -10.2, -6.9], "r²SCAN-D4": [-15.2, -10.5, -7.2], "ωB97M(2)": [-14.9, -10.2, -7.0], "CCSD(T)": [-14.4, -9.8, -6.7]}}}}, "simulated_growth": {"about": "Simulated every 25 °C. Growth is the metal's atoms a nm² in the last cycle, and counts from 0.15. It's unlimited, as in chemical vapour deposition, if it's over 30 or if a dose of the precursor by itself still deposits over a quarter as much after 200 to 1,900 s of it, on the shared steps, which lack any traps or routes that this cycle's add. That deposit may then still be changing, by tenfold or more. What one reactant deposits otherwise is named at about that share, and etching is a net loss of the metal. Such rates assume an endless supply of gas. Self-limited growth needn't be saturated, since the cycle may clear the residues that stop a reactant by itself. A window is where growth is self-limited, the metal's share of the deposit is within 9 at.% of the film's, the precursor doesn't go on depositing with its residues, and no foreign solid is named. One is named only if it's favoured at the end of every dose (in unlimited growth, of the precursor's), among the elements and the incomplete set of compounds, nearly all binary, that were calculated. The face also has to hold over one atom a nm² of each of its foreign elements, even if only in whole ligands, so a solid may be favoured within a window too. Of several, the one that gains most for each of its atoms is named, though another may be more stable. Where the cycles swing, and no solid passes that test in all of them, one that passes it in over half of them is named. All four functionals put every checked deposition from a halide, a carbonyl or RuO4 too far uphill, by about half of its enthalpy's mean size, so a lack of growth, or etching, may be false even where they agree.", "doubt": "MoCl4 leaves as fast as its vapour pressure in the model allows at 75 °C in optB88-vdW. That rate is an upper bound, and the pressure can be several powers of ten off, so any etching, onset or end of growth there is unsure. In rev-vdW-DF2 at 50 to 400 °C a dose converts or removes nearly all of the main solid in the one layer within reach, so with a deeper reach it might go on.", "rev-vdW-DF2": {"outcomes": {"50 to 200 °C": "no growth of Mo3Si; a dose converts or removes nearly all of the main solid within reach, so the amounts may depend on that assumed depth", "225 to 375 °C": "self-limited growth, off the film's composition; a dose converts or removes nearly all of the main solid within reach, so the amounts may depend on that assumed depth", "400 to 650 °C": "etching; a dose converts or removes nearly all of the main solid within reach, so the amounts may depend on that assumed depth"}, "°C": [100, 150, 200, 250, 300, 350, 400], "Mo in a cycle": [0, 0, 0.11, 0.95, 2.5, 3.7, -3.1], "Si in a cycle": [0, 0.008, 0.23, 1.9, 4.9, 7.5, -1.0], "Mo from the precursor alone": [0, 0, 0, -0.027, -1.3, "etches all within reach", "etches all within reach"], "at_200_°C_where_the_cycles_give_no_growth": {"left_on_each_nm2": {"Si*": 18, "Cl*": 0.81}, "most_limiting_step": "MoCl* → Mo* + Cl*, in the dose and purge of MoCl5. Its barrier on the bare face is 0.98 eV. Made ten times faster both ways, it raises the growth a few cycles later from 0.11 to 0.83, the most of 22 tried that pile up no residue. Over the last 20 of 200 more cycles the mean growth is 0.83 with that haste, and 0.11 without. It makes a bare adatom, which real growth may not need."}}, "r²SCAN+rVV10": {"outcomes": {"50 to 275 °C": "no growth of Mo3Si; a dose converts or removes nearly all of the main solid within reach, so the amounts may depend on that assumed depth", "300 to 425 °C": "self-limited growth, off the film's composition; a dose converts or removes nearly all of the main solid within reach, so the amounts may depend on that assumed depth", "450 to 650 °C": "etching; a dose converts or removes nearly all of the main solid within reach, so the amounts may depend on that assumed depth"}, "°C": [100, 150, 200, 250, 300, 350, 400], "Mo in a cycle": [0, 0, 0, 0.031, 0.35, 1.3, 3.0], "Si in a cycle": [0, 0, 0, 0.062, 0.71, 2.6, 6.0], "Mo from the precursor alone": [0, 0, 0, 0, -0.0081, -1.2, "etches all within reach"], "still_changing_in_the_last_cycle": "450 °C", "at_275_°C_where_the_cycles_give_no_growth": {"left_on_each_nm2": {"Si*": 18, "Cl*": 0.18}, "most_limiting_step": "MoCl* → Mo* + Cl*, in the dose and purge of MoCl5. Its barrier on the bare face is 1.10 eV. Made ten times faster both ways, it raises the growth a few cycles later from 0.12 to 0.87, the most of 23 tried that pile up no residue. Over the last 20 of 200 more cycles the mean growth is 0.87 with that haste, and 0.12 without. It makes a bare adatom, which real growth may not need."}}, "optB88-vdW": {"outcomes": {"50 °C": "no growth of Mo3Si", "75 °C": "self-limited growth, off the film's composition", "100 to 200 °C": "no growth of Mo3Si; a dose converts or removes nearly all of the main solid within reach, so the amounts may depend on that assumed depth", "225 to 375 °C": "self-limited growth, off the film's composition; a dose converts or removes nearly all of the main solid within reach, so the amounts may depend on that assumed depth", "400 to 650 °C": "etching; a dose converts or removes nearly all of the main solid within reach, so the amounts may depend on that assumed depth"}, "°C": [100, 150, 200, 250, 300, 350, 400], "Mo in a cycle": [0.035, 0.013, 0.1, 0.77, 2.3, 3.8, -5.4], "Si in a cycle": [0.07, 0.026, 0.2, 1.6, 4.6, 7.7, -1.7], "Mo from the precursor alone": [0, 0, 0, -0.055, -1.3, "etches all within reach", "etches all within reach"], "at_50_°C_where_the_cycles_give_no_growth": {"left_on_each_nm2": {"Si*": 15, "MoCl*": 5.1, "MoCl2*": 0.12}, "most_limiting_step": "MoCl* → Mo* + Cl*, in the dose and purge of SiH4. Its barrier on the bare face is 0.98 eV. Made ten times faster both ways, it raises the growth a few cycles later from 0.095 to 0.79, the most of 16 tried that pile up no residue. Over the last 20 of 200 more cycles the mean growth is 0.79 with that haste, and 0.095 without. It makes a bare adatom, which real growth may not need."}}, "RPBE": {"outcomes": {"50 to 125 °C": "no growth of Mo3Si; a dose converts or removes nearly all of the main solid within reach, so the amounts may depend on that assumed depth", "150 to 650 °C": "etching; a dose converts or removes nearly all of the main solid within reach, so the amounts may depend on that assumed depth"}, "°C": [100, 150, 200, 250, 300, 350, 400], "Mo in a cycle": [0, -0.43, -1.0, -11, -11, -11, -11], "Si in a cycle": [-0.0053, -0.085, -0.33, -3.8, -3.8, -3.8, -3.8], "Mo from the precursor alone": [0, 0, "etches all within reach", "etches all within reach", "etches all within reach", "etches all within reach", "etches all within reach"], "still_changing_in_the_last_cycle": "100 °C", "where_the_layer_swings_from_cycle_to_cycle_so_that_the_last_ones'_mean_is_given": "125 to 225 °C", "at_125_°C_where_the_cycles_give_no_growth": {"left_on_each_nm2": {"Si*": 9.1}}}, "rev-vdW-DF2, if every adsorbate crowds every other": {"50 to 200 °C": "no growth of Mo3Si, with solid MoCl2 favoured", "225 °C": "no growth of Mo3Si; a dose converts or removes nearly all of the main solid within reach, so the amounts may depend on that assumed depth", "250 to 375 °C": "self-limited growth, off the film's composition; a dose converts or removes nearly all of the main solid within reach, so the amounts may depend on that assumed depth", "400 to 650 °C": "etching; a dose converts or removes nearly all of the main solid within reach, so the amounts may depend on that assumed depth"}, "rev-vdW-DF2, if a metal atom can join or leave the film with one halogen, as at a kink": {"50 to 75 °C": "self-limited growth, off the film's composition; a dose converts or removes nearly all of the main solid within reach, so the amounts may depend on that assumed depth", "100 to 650 °C": "etching; a dose converts or removes nearly all of the main solid within reach, so the amounts may depend on that assumed depth"}}, "one_simulated_cycle": {"about": "Cycle 11 of rev-vdW-DF2's simulation at 300 °C, on each nm². Only the largest amounts are given.", "doses": [{"dose": "MoCl5", "gases_given_off_less_taken_up": {"MoCl5(g)": -110, "MoCl4(g)": 110, "SiCl4(g)": 16, "Cl2(g)": 12, "SiCl2(g)": 12}, "left_after_its_purge": {"Cl*": 5.0, "MoCl3*": 0.84, "MoCl2*": 0.14}, "change_in_solids": {"Mo(s)": 6.5, "MoSi2(s)": -5.0}}, {"dose": "SiH4", "gases_given_off_less_taken_up": {"H2(g)": 73, "SiH4(g)": -37, "SiCl2(g)": 3.5, "SiH3Cl(g)": 0.58, "HCl(g)": 0.15, "SiH2Cl2(g)": 0.043}, "left_after_its_purge": {"Si*": 18}, "change_in_solids": {"MoSi2(s)": 7.5, "Mo(s)": -6.5}}]}, "simulated_window_up_to_400_°C": {"rev-vdW-DF2": "none", "r²SCAN+rVV10": "none", "optB88-vdW": "none", "RPBE": "none", "agreement": "No functional has one.", "rev-vdW-DF2, if every adsorbate crowds every other": "none", "rev-vdW-DF2, if the steps whose tops weren't found have no barrier": "none", "rev-vdW-DF2, if a metal atom can join or leave the film with one halogen, as at a kink": "none", "self-limited growth, without the window's other conditions": {"rev-vdW-DF2": "225 to 375 °C", "r²SCAN+rVV10": "300 to 400 °C", "optB88-vdW": "75 and 225 to 375 °C", "RPBE": "none"}}}